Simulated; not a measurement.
{"formula": "KAg2SbS4", "space_group": "I-42m", "property": "relaxed structure and ground state", "method": {"name": "BLYP", "program": "dft", "in_general": "The crystal is relaxed with density functional theory in a plane-wave PAW code, using BLYP, a GGA functional, with spin. DFT starts from a learned potential's guess (PET-MAD or PET-OMat) where that lies near the starting structure, and from the starting structure too where the guess goes far. A few collinear magnetic orders are tried wherever a moment survives, and the relaxation keeps the starting symmetry unless such an order lowers it. All this is at 0 K, for perfectly ordered crystals, without zero-point energy, spin–orbit coupling, a Hubbard U or long-range dispersion forces."}, "structure": {"cell": {"a": 6.808, "c": 10.028}, "sites": [["K", "2a", 0, 0, 0], ["Ag", "4d", 0, 0.5, 0.25], ["Sb", "2b", 0, 0, 0.5], ["S", "8i", 0.2026, 0.2026, 0.3572]], "relaxed_in": "BLYP", "starting_structure": "a measured one from the Crystallography Open Database", "before_relaxation": {"space_group": "I-42m", "cell": {"a": 6.886, "c": 8.438}, "sites": [["K", "2a", 0, 0, 0], ["Ag", "4d", 0, 0.5, 0.25], ["Sb", "2b", 0, 0, 0.5], ["S", "8i", 0.199, 0.199, 0.342]]}}, "values": {"volume_Å3_per_atom": 29.05, "density_g_per_cm3": 3.61, "formation_energy_eV_per_atom": -0.434, "band_gap_eV": 0.53, "least_direct_gap_eV": 0.86, "magnetic_order": "none"}, "measured": ["Measured at an unlisted temperature: a = 6.886 Å and c = 8.438 Å (Schimek et al., Journal of Solid State Chemistry, 1996; COD 1509659). The relaxed volume is 16.2% larger. In the measured cell, the relaxed fractional coordinates put every atom within 0.14 Å of its measured place."], "notes_on_the_results": {"notes": ["Relaxed KAg₂SbS₄: space group I-42m, 8 atoms in the primitive cell, 29.05 Å³ per atom, 3.61 g/cm³", "Neighbours: K has 4 S at 3.20 Å [KS₄ tetrahedron, angles 102 to 127°]. Ag has 4 S at 2.68 Å [AgS₄, with angles of 99 and 133°]. Sb has 4 S at 2.42 Å [SbS₄ tetrahedron]. S has 1 Sb at 2.42 Å, 2 Ag at 2.68 Å and 1 K at 3.20 Å.", "DFT ends in this structure from a learned potential's guess, which lay near the starting structure.", "Formation energy: −0.434 eV per atom, from bcc K (space group Im-3m), fcc Ag (space group Fm-3m), rhombohedral Sb (space group R-3m) and orthorhombic S₈ (space group Fddd).", "Magnetism: no moments survive from a start with parallel spins.", "Band gap (BLYP): 0.53 eV, indirect, from the zone-boundary point k = (0.5, 0, 0.5) to Γ. The least direct gap is 0.86 eV, at Γ. Here k is in the reciprocal axes of the conventional cell."]}, "run_times": {"this_calculation": ["BLYP single point, 3 runs (8 atoms): from 11 s (75 k-points, spin-polarised) to 21 s (200 k-points) on 4 vCPUs (Intel Xeon), summing to 53 s.", "BLYP relaxation, 2 runs (8 atoms): 5 s (75 k-points, 2 steps) and 21 s (5×5×5 k-mesh, 8 steps) on 4 vCPUs.", "BLYP single point with band energies, 2 runs (8 atoms, 5×5×5 k-mesh): 14 s (bands at 8 k-points) and 27 s (bands at 60 k-points) on 4 vCPUs (Intel Xeon).", "Together these used 8.0 vCPU-minutes."]}}